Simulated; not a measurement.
{"formula": "MgSn(SO4)3", "space_group": "R3c", "property": "electric field gradients and quadrupole couplings", "method": {"name": "r²SCAN", "program": "dft", "known_error": "In our tests on 74 crystals, 83 quadrupole couplings of various elements lay typically 10% from the measured ones, and within 25% four times in five, though small ones can be far off."}, "notes": ["The gradients are for atoms at rest. Vzz is the tensor's principal value of largest size. A coupling is the size of eQVzz/h, for the isotope's tabulated quadrupole moment Q (Stone, IAEA, INDC(NDS)-0833, 2021). A site's number counts its element's sites in the structure's order.", "Spin–orbit coupling is left out, which can move the gradients at and beside Sn. In our tests it moved some heavy elements' by next to nothing, and Bi's in Bi₂Se₃ by over half.", "The remaining notes are on the crystal's structure and ground state.", "The gap in r²SCAN is typically 20 to 30% too narrow, by our tests."], "structure": {"cell": {"a": 8.653, "c": 21.857}, "sites": [["Mg", "6a", 0, 0, -0.0047], ["Sn", "6a", 0, 0, 0.208], ["S", "18b", -0.004, 0.2895, 0.1026], ["O", "18b", 0.0249, 0.1915, 0.7677], ["O", "18b", 0.0038, 0.1944, 0.0496], ["O", "18b", 0.1523, 0.4502, 0.8268], ["O", "18b", 0.1534, 0.4625, 0.109]], "relaxed_in": "r²SCAN", "starting_structure": "a calculated one from the Materials Project"}, "values": {"sites": {"Mg": {"Vzz_1e21_V_per_m2": 0.17, "asymmetry": 0.0, "Vzz_axis": "along c", "isotope": "25Mg", "quadrupole_coupling_size_MHz": 0.82, "highest_NQR_line_MHz": 0.246}, "Sn": {"Vzz_1e21_V_per_m2": 0.93, "asymmetry": 0.0}, "S": {"Vzz_1e21_V_per_m2": -4.07, "asymmetry": 0.45, "isotope": "33S", "quadrupole_coupling_size_MHz": 6.83, "highest_NQR_line_MHz": 3.53}, "O1": {"Vzz_1e21_V_per_m2": 16.1, "asymmetry": 0.3, "isotope": "17O", "quadrupole_coupling_size_MHz": 9.98, "highest_NQR_line_MHz": 2.94}, "O2": {"Vzz_1e21_V_per_m2": 13.6, "asymmetry": 0.13, "isotope": "17O", "quadrupole_coupling_size_MHz": 8.41, "highest_NQR_line_MHz": 2.52}, "O3": {"Vzz_1e21_V_per_m2": 16.7, "asymmetry": 0.2, "isotope": "17O", "quadrupole_coupling_size_MHz": 10.3, "highest_NQR_line_MHz": 3.07}, "O4": {"Vzz_1e21_V_per_m2": 13.7, "asymmetry": 0.06, "isotope": "17O", "quadrupole_coupling_size_MHz": 8.45, "highest_NQR_line_MHz": 2.53}}}, "ground_state": {"method": "r²SCAN", "program": "dft", "energy_above_hull_meV_per_atom": 0, "magnetic_order": "none"}, "run_times": {"this_property": ["r²SCAN single point with electric field gradients (34 atoms, 108 k-points): 13 s on 16 vCPUs (AMD EPYC)."]}}